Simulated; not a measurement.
{"formula": "MgCrRh14", "space_group": "P4/mmm", "property": "magnetic ground state among collinear orders", "method": {"name": "r²SCAN", "program": "dft", "known_error": "On metals of V to Ni other than oxides and halides in our tests, it told rightly whether a magnet has a net moment or is an antiferromagnet in 82 of 96, made strong magnets' net moments 14% too large on average, and gave moments to 13 of 22 that have no magnetic order. Its competing phases and elements may have used any of our builds. Put on one zero, their energies agreed within 0.13 meV per atom in nine of ten, but about one magnetic run in fifty ended in another state."}, "notes": ["The moments are spins alone, and a site's is that within a sphere whose radius is about 0.4 of its atom's shortest bond.", "A label such as Rh4 counts that element's sites, in the structure's order.", "r²SCAN puts the magnetic metals Cr, Fe and Co too low in energy beside many of their compounds, so one that has been made can seem unstable, most of all where that element is among its competing phases.", "Plain r²SCAN's moments in the antiferromagnetic metals that we tested were about right where the measured ones are large, but 1 to 2 μB too high where those are about 2 μB or less. Plain r²SCAN also gives moments, small or large, to many metals that have no magnetic order."], "caution": "Some of these results are doubtful; see the notes after them.", "structure": {"cell": {"a": 5.376, "c": 7.639}, "sites": [["Mg", "1a", 0, 0, 0], ["Cr", "1c", 0.5, 0.5, 0], ["Rh", "1b", 0, 0, 0.5], ["Rh", "1d", 0.5, 0.5, 0.5], ["Rh", "2e", 0, 0.5, 0.5], ["Rh", "2f", 0, 0.5, 0], ["Rh", "8r", 0.2523, 0.2523, 0.2526]], "relaxed_in": "r²SCAN", "starting_structure": "a calculated one from the Alexandria database"}, "values": {"magnetic_order": "antiferromagnetic", "kind_of_order_is_decided_in_this_method": true, "net_moment_μB_per_formula_unit": 0.0, "site_moments_μB": {"Cr": [2.76, -2.76], "Rh4": [0.18, -0.18], "Rh5": [0.17, -0.17]}, "list_of_orders": [{"order": "the ground state's order (spins opposed in none of the Cr–Cr pairs at 5.37 Å and all at 7.64 Å)", "energy_meV_per_magnetic_atom": -31}, {"order": "parallel spins", "energy_meV_per_magnetic_atom": 0}, {"order": "spins opposed in half of the Cr–Cr pairs at 5.37 Å and none at 7.64 Å", "energy_meV_per_magnetic_atom": 36}, {"order": "spins opposed in half of the Cr–Cr pairs at 5.37 Å and all at 7.64 Å", "energy_meV_per_magnetic_atom": 96}, {"order": "spins opposed in all of the Cr–Cr pairs at 5.37 Å and all at 7.64 Å", "energy_meV_per_magnetic_atom": 97}]}, "ground_state": {"method": "r²SCAN", "program": "dft", "energy_above_hull_meV_per_atom": 25}, "notes_on_the_results": {"notes": ["By their coarse meshes of k-points, the list's energies can be several meV off.", "Spins are parallel out to 7.60 Å, and opposed in all of the Cr–Cr pairs at 7.64 Å and in all at 9.34 Å. The spins form alternating (001) layers, 7.6 Å apart.", "This is the lowest state found from seven collinear starts. The list's distances and energies, per Cr, are from rougher runs with fewer k-points, on the structure relaxed from parallel spins. With the two compared states relaxed and with the full k-points, this state lies 28 meV per Cr below parallel spins. The list leaves out further states, from +160 up."]}}